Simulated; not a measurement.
{"formula": "Lu3C2H", "space_group": "Immm", "property": "electric field gradients and quadrupole couplings", "method": {"name": "r²SCAN", "program": "dft", "known_error": "In our tests on 74 crystals, 83 quadrupole couplings of various elements lay typically 10% from the measured ones, and within 25% four times in five, though small ones can be far off."}, "notes": ["The gradients are for atoms at rest. Vzz is the tensor's principal value of largest size. A coupling is the size of eQVzz/h, for the isotope's tabulated quadrupole moment Q (Stone, IAEA, INDC(NDS)-0833, 2021). A site's number counts its element's sites in the structure's order.", "Spin–orbit coupling is left out, which can move the gradients at and beside Lu. In our tests it moved some heavy elements' by next to nothing, and Bi's in Bi₂Se₃ by over half.", "Our tests had no ²H. Where water or a CH₃, NH₃ or NH₄ group turns, a measured coupling is an average, and can be far smaller."], "caution": "Some of these results are doubtful; see the notes after them.", "values": {"sites": {"Lu1": {"Vzz_1e21_V_per_m2": 54.5, "asymmetry": 0.03, "isotope": "175Lu", "quadrupole_coupling_size_MHz": 4596, "highest_NQR_line_MHz": 985}, "Lu2": {"Vzz_1e21_V_per_m2": -28.0, "asymmetry": 0.53, "isotope": "175Lu", "quadrupole_coupling_size_MHz": 2359, "highest_NQR_line_MHz": 491}, "C": {"Vzz_1e21_V_per_m2": -0.67, "asymmetry": 0.74}, "H": {"Vzz_1e21_V_per_m2": 0.16, "asymmetry": 0.2, "Vzz_axis": "along b (towards a neighbouring Lu)", "isotope": "2H", "quadrupole_coupling_size_MHz": 0.011, "highest_NQR_line_MHz": 0.009}}}, "structure": {"cell": {"a": 3.493, "b": 4.848, "c": 10.539}, "sites": [["Lu", "2a", 0, 0, 0], ["Lu", "4i", 0, 0, 0.3142], ["C", "4j", 0.5, 0, 0.1617], ["H", "2d", 0.5, 0, 0.5]], "relaxed_in": "r²SCAN", "starting_structure": "a guess, made by putting other elements into another crystal's structure, and relaxing or resizing it with learned potentials"}, "ground_state": {"method": "r²SCAN", "program": "dft", "energy_above_hull_meV_per_atom": 0, "magnetic_order": "none"}, "notes_on_the_results": {"notes": ["At Lu1, Lu2 and C, a coarser mesh of k-points may change the gradient by up to a quarter, or by 0.04 × 10²¹ V/m² where it is small.", "The remaining notes are on the crystal's structure and ground state.", "The ground state's bands, in r²SCAN, touch or overlap only slightly, and that functional can close a real gap."]}, "run_times": {"this_property": ["r²SCAN single point with electric field gradients (6 atoms, 4,608 k-points): 32 s on 16 vCPUs (Intel Xeon).", "r²SCAN single point with electric field gradients (6 atoms, 1,944 k-points): 41 s on 4 vCPUs (Intel Xeon).", "Together these used 11 vCPU-minutes."]}}